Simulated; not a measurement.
{"formula": "YMgRu", "space_group": "P-62m", "property": "Mössbauer parameters", "of": {"nucleus": "99Ru"}, "method": {"name": "r²SCAN", "program": "dft", "known_error": "In our tests its isomer shifts missed 11 measured ones by 0.06 mm/s on average, of a range of 1.9."}, "notes": ["The parameters are for atoms at rest. Velocities are for the γ ray of 89.4 keV. The coupling is eQVzz, for the excited level's tabulated quadrupole moment Q of +231 mb (Stone, IAEA, INDC(NDS)-0833, 2021). A site's number counts its element's sites in the structure's order.", "The isomer shift is against Ru metal, from the density at the nucleus by a straight line that is fitted to the measured shifts of 11 sites. Four of those are complex ions, which we calculated in salts of our own choice. We haven't compared this nucleus's calculated couplings with measured ones."], "structure": {"cell": {"a": 7.147, "c": 4.124}, "sites": [["Y", "3f", 0.4165, 0, 0], ["Mg", "3g", 0.7592, 0, 0.5], ["Ru", "1a", 0, 0, 0], ["Ru", "2d", "1/3", "2/3", 0.5]], "relaxed_in": "r²SCAN", "starting_structure": "a calculated one from the Open Quantum Materials Database"}, "values": {"sites": {"Ru1": {"isomer_shift_mm_per_s": -0.06, "quadrupole_coupling_mm_per_s": -0.12, "Vzz_1e21_V_per_m2": -1.53, "asymmetry": 0, "Vzz_axis": "along c"}, "Ru2": {"isomer_shift_mm_per_s": 0.01, "quadrupole_coupling_mm_per_s": 0.21, "Vzz_1e21_V_per_m2": 2.76, "asymmetry": 0, "Vzz_axis": "along c"}}, "mean_isomer_shift_mm_per_s": -0.01}, "ground_state": {"method": "r²SCAN", "program": "dft", "energy_above_hull_meV_per_atom": 55, "magnetic_order": "none"}, "notes_on_the_results": {"notes": ["By Löwdin's projections, Ru1's d orbitals hold 8.17 electrons, and dxy + dx²−y² − (dxz + dyz)/2 − dz² is −0.06, with z along the axis of Vzz; Ru2's d orbitals hold 7.88 electrons, and dxy + dx²−y² − (dxz + dyz)/2 − dz² is +0.03, with z along the axis of Vzz. These counts move charge from anions to cations, so they compare only between sites with like neighbours, and to about 0.03 electron. A positive imbalance makes Vzz more positive, but uneven p orbitals, which aren't counted, often outweigh it."]}, "run_times": {"this_property": ["r²SCAN single point with electric field gradients (9 atoms, 2,880 k-points): 19 s on 16 vCPUs (AMD EPYC).", "r²SCAN single point with electric field gradients (9 atoms, 1,296 k-points): 30 s on 4 vCPUs (AMD EPYC).", "r²SCAN single point (9 atoms, 588 k-points): 24 s on 4 vCPUs (AMD EPYC).", "Together these used 8.7 vCPU-minutes."]}}